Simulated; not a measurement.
{"formula": "Cu2CdSnS4", "space_group": "I-42m", "property": "barrier to an ion's migration", "of": {"ion": "Cu", "charge": 1, "mechanism": "vacancy", "path": "the easiest"}, "method": {"name": "r²SCAN in a supercell, on paths from nudged elastic bands in the learned potential PET-MAD", "program": "The DFT code, with UPET 0.3.1 and ASE 3.30 for the paths", "known_error": ""}, "notes": ["The barrier is the least energy, above the lowest form of one isolated vacancy, at which the hops that were found join into an endless path. The energy to make the vacancy, its binding to other defects, and zero-point motion are left out.", "The potential's own figures, the neighbours at the saddle and the size corrections come from structures that the learned potential PET-MAD relaxed and DFT didn't. The potential was trained on r²SCAN, and has no notion of charge.", "Each energy has its own size correction, for the strain between the defect and its periodic copies, which the potential finds in a cell of 320 atoms.", "The search follows a limited number of forms and hops, and can miss a lower path.", "Fixed settings of the search for hops, unless a run says otherwise: BFGS relaxes the defect's forms to 0.015 eV/Å or for 150 steps, whichever comes first. Each hop is first relaxed halfway along, in up to 5 of the roomiest ways past the atoms in between. Only hops that may bear on a barrier, and a few more, get a band, by one of those ways. Another way gets one only if its middle lies below that band's top, so a lower way can be missed. A band starts with 5 to 9 images between its ends, and has springs of 1 eV/Å² and the improved tangent. FIRE moves it to 0.3 eV/Å or for 25 steps, and then, with its top image climbing and looser limits for the others, to 0.04 eV/Å or for 80 steps. A band that passes a resting place is split there. A top image that hasn't settled is then moved on its own, by BFGS. A hop is given up if its ends relax to other places, if over 0.12 eV/Å is left on its top image, or if an atom jumps over 2.2 Å between images. In a larger cell BFGS relaxes each form and saddle to 0.01 eV/Å or for 110 steps, with a saddle kept from moving along its unstable mode, or along its band if none is found. It counts as lost there if its fastest atom's distance to one of its 4 nearest neighbours changes by over 0.3 Å. Any band still running 120 minutes into the search is stopped, and so is any relaxation at 180 minutes.", "Fixed settings of the denser bands in PET-MAD: up to 12 hops that still have no saddle, and may decide the easiest path or the barrier that was asked for, get such bands from two starts, and keep the lower. Those have 7 to 35 images between their ends, whatever number the run has set, and springs of 5 eV/Å². FIRE moves them whole for up to 250 steps, and only then do their top images climb, by BFGS. They are given up 220 minutes into the search, and in this potential the search's other two limits on time are 180 minutes longer than usual.", "Fixed settings of DFT's correction of a hop: it takes up to 10 quasi-Newton steps, which start from the potential's force constants and move no atom over 0.2 Å. They end once the next is predicted to change the energy by under 0.02 eV, or 0.06 after the last that is allowed, and that change is added. A saddle whose first forces reach 0.15 eV/Å (rms) is also tested by a step off it, if any step is left.", "The values leave out spin–orbit coupling.", "The remaining notes are on the crystal's structure and ground state.", "r²SCAN puts Cu's and Ag's filled d levels too high, so such a compound's gap is typically 0.6 to 1.1 eV too narrow, and can close."], "structure": {"cell": {"a": 5.582, "c": 10.882}, "sites": [["Cu", "4d", 0, 0.5, 0.25], ["Cd", "2a", 0, 0, 0], ["Sn", "2b", 0, 0, 0.5], ["S", "8i", 0.2416, 0.2416, 0.3603]], "relaxed_in": "r²SCAN", "starting_structure": "a calculated one from the Materials Project"}, "values": {"barrier_eV": 1.16, "path_crosses_the_crystal": "in the ab plane", "hops_calculated_in_DFT": [{"between": "two Cu sites", "length_Å": 3.95, "direction": "along ⟨110⟩", "saddle_above_the_lowest_form_eV": 1.16}, {"between": "two Cu sites", "length_Å": 5.44, "direction": "along c", "saddle_above_the_lowest_form_eV": 1.3}, {"between": "two Cu sites", "length_Å": 5.58, "direction": "along a", "saddle_above_the_lowest_form_eV": 1.32}], "neighbours_of_the_moving_ion": {"at_the_limiting_saddle": "3 S at 2.14 to 2.32 Å and 1 Sn at 2.81 Å", "nearest_other_atom_there": "S at 3.48 Å", "nearest_S_there_had_they_not_moved": "1.86 to 2.37 Å", "nearest_S_when_it_is_on_its_lattice_site": "4 at 2.31 Å"}, "size_correction_in_the_barrier_eV": -0.02, "by_the_learned_potential_alone": {"barrier_eV": 1.15, "energies_along_the_limiting_hop_without_size_correction_eV": [0.0, 0.19, 0.83, 1.18, 1.12, 0.94, 0.56, 0.17, 0.0], "limiting_hop_bows_by_Å": 0.9}}, "ground_state": {"method": "r²SCAN", "program": "dft", "energy_above_hull_meV_per_atom": 6, "magnetic_order": "none"}, "notes_on_the_results": {"notes": ["The supercell has 64 atoms and repeats every 11.2 Å, with the crystal's lattice held. The vacancy is made by removing Cu⁺, against a uniform background charge, so no polaron goes with it. The crystal's gap is too narrow to tell whether the vacancy keeps that charge, or passes some of it to the bands.", "For the lowest vacancy, the limiting saddle and the other saddles, DFT's energy is that of a structure which the potential relaxed and DFT didn't, since DFT's forces on it were already small.", "On the potential's vacancy and saddle, r²SCAN found forces of 0.03 eV/Å (rms), for which the change from relaxing, under 0.02 eV, was only estimated.", "Joining hops into one network in all three directions takes 1.30 eV, by a calculation that rests partly on structures which only the potential relaxed.", "In the supercell the potential has 1.18 eV for the saddle that limits its own easiest path, and on the same structures, with no atom moved, a second potential, PET-OMat, has 1.17 eV."]}, "run_times": {"this_property": ["The learned potential PET-MAD, relaxations and nudged elastic bands for a vacancy's hops, then single points of the smaller cell in PET-OMat (63 atoms, at least 3 paths, minima and saddles relaxed again with 319 atoms): 3.9 min on 16 vCPUs (AMD EPYC).", "The learned potential PET-MAD, finite-difference Hessian to precondition DFT's steps, 4 runs (63 atoms): 43 to 72 s each on 4 vCPUs (AMD EPYC), summing to 4.0 min.", "r²SCAN single point, 4 runs (63 atoms, 9 k-points, charged cell): 12 to 45 s each on 16 vCPUs, summing to 1.9 min.", "Together these used 1.8 vCPU-hours."]}}